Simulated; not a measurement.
{"material": "amorphous SiO₂/largely crystalline HfO₂ with an oxide layer of 75% Pr and 25% Ba", "family": "dipole layers between amorphous silica and largely crystalline hafnia", "design": {"dopant": "Ba", "codopant": "Pr", "share": 75}, "added_cations_1e14_per_cm2": {"Ba": 1.81, "Pr": 5.44}, "method": "Learned potentials made this structure. NEP89 quenched the two films, and PET-MAD relaxed them, and then, with every mass set to 25 u, melted the middle of the stack at 5000 K, held it at 3200 K for 4.5 ps, cooled it to 1400 K in 9 ps and then to 100 K, and relaxed it. r²SCAN in our DFT code at 500 eV (PAW, Γ point, dipole correction) then relaxed it for up to 12 steps, towards 0.12 eV/Å. Atoms tagged 0 stayed where the potentials put them, and those tagged 2 moved as one body. The undoped stacks' and crystalline oxides' values were calculated beforehand in our DFT code, with the same PAW files. A threshold shift is the vacuum step of a blank, which is the same stack with a layer of HfO₂, less this stack's. The learned potential is poor for open 4f shells, so it melted La in place of Pr, and only the DFT relaxation tells the two apart. There Pr is trivalent, with its 4f electrons held in the core, so their levels are left out of the gap.", "check_against_measurements": "This method missed its check: for six elements, differences between mean shifts were 0.32 V off, where 0.25 was allowed and predicting no change gives 0.44. That supports a large change's direction, and not its size. The other quantities are unchecked. No measured shift was compared for Ba. No measured shift was compared for Pr.", "limits": "There is no silicon channel, gate metal or fixed charge, and the layer was put at the interface by hand. The potentials have no explicit long-range electrostatics. PET-MAD's energies favour large dipoles more than r²SCAN's do, so it probably exaggerates differences between layers. The slab's free faces can set its gap. The melt's height is fixed by an assumed volume for each oxide, which the added thickness mostly repeats.", "note": "This is one small glass. Its step scatters from glass to glass by 0.6 to 1.2 V, depending on the layer, so only the mean of many is a prediction. A state's shares are as our DFT code divides it among the atoms, and another division would give other shares.", "caution": "Some of these results are doubtful; see the notes after them.", "zero_of_the_shifts": "The blank only adds HfO₂ to HfO₂, which should shift nothing, yet its vacuum step lies 0.26 ± 0.05 V from that of the stack with no layer, for an unknown cause. So the zero of these shifts is unsure by about that much, and those from the blank were mostly more negative than the measured ones.", "threshold_shift_of_all_cells_V": {"mean": -0.905, "standard_error": 0.081, "cells": 128, "mean_from_the_stack_with_no_layer": -0.641}, "r2SCAN": {"vacuum_step_hafnia_less_silica_eV": -0.255, "slab_gap_eV": 3.416, "highest_filled_state_shares": {"O": 0.95, "Si": 0.0, "Hf": 0.05, "Pr": 0.0, "Ba": 0.0}, "lowest_empty_state_shares": {"O": 0.43, "Si": 0.04, "Hf": 0.01, "Pr": 0.51, "Ba": 0.01}, "threshold_shift_V": -0.975, "largest_force_left_eV_per_angstrom": 0.088, "dopants": {"Ba": {"effective_coordination_number": 4.64, "oxygen_bond_angstrom": 2.685, "share_of_its_oxygens_on_Si": 0.6, "share_of_its_oxygens_on_Hf": 0.5}, "Pr": {"effective_coordination_number": 5.41, "oxygen_bond_angstrom": 2.409, "share_of_its_oxygens_on_Si": 0.41, "share_of_its_oxygens_on_Hf": 0.69}}, "Si_O_Si_bridges": 42, "oxygens_on_one_Si": 12, "O_O_bonds": 0}, "structure_from_the_learned_potentials": {"cell_angstrom": [10.5, 10.5, 30.0], "elements": "O Si O O Si Si O O O O O Si O Si O Si O O Si O O O O Si Si O Si O Si O Si O O O Si Si O O Si O O O Si O Si O Si Si Si O O O Si Si O O O Si O O O O O O O Si O O O O O O O O O Hf Hf O O O O O O O O Hf O O O O O O O Hf O O O O O O Hf Hf O O O O Hf O Hf Hf O O O Hf Hf O O O O Hf O O O Hf O Hf O O O Hf Hf Hf O Hf O Hf O Hf Hf Hf Hf O O Hf O O O Pr O O O O Pr Pr Ba O Pr Pr Ba O O O Pr", "tags": "1000001100100110001011011011110010101011100100010011000011100010000010102122111222221221122212122111122111111221111212211121222222222211112211111111111111111111111", "positions_angstrom": [[8.56, 9.165, 9.777], [5.124, 1.172, 6.415], [5.323, 3.706, 8.753], [8.865, 1.651, 6.118], [7.66, 2.62, 6.637], [10.136, 1.412, 7.088], [7.326, 10.238, 11.601], [3.492, 0.152, 10.876], [8.237, 4.099, 6.385], [4.528, 6.225, 8.759], [0.703, 7.709, 12.422], [8.641, 9.618, 8.245], [7.549, 8.554, 5.394], [3.555, 10.062, 12.436], [3.173, 2.966, 12.107], [0.167, 6.698, 8.779], [8.772, 8.165, 7.543], [3.753, 8.69, 9.22], [2.766, 9.909, 9.621], [9.89, 0.076, 7.967], [9.471, 5.49, 12.6], [4.209, 0.535, 13.523], [0.75, 8.021, 7.983], [7.878, 8.169, 17.462], [0.809, 9.262, 11.836], [2.434, 0.303, 8.279], [7.388, 8.765, 10.837], [4.196, 8.59, 12.548], [1.585, 3.541, 11.831], [3.458, 4.221, 10.157], [5.025, 7.752, 8.804], [9.002, 6.321, 5.575], [5.53, 2.212, 10.553], [10.246, 2.674, 8.117], [8.755, 0.652, 11.745], [6.013, 2.256, 8.95], [9.261, 1.362, 10.36], [3.163, 4.462, 7.356], [9.918, 2.766, 9.774], [0.814, 2.952, 13.107], [6.198, 8.054, 9.903], [3.552, 1.296, 6.035], [1.809, 5.321, 7.054], [1.908, 9.95, 12.836], [9.44, 5.14, 6.603], [1.423, 5.681, 8.607], [2.34, 0.419, 6.669], [0.19, 6.24, 11.848], [8.935, 7.883, 5.935], [7.305, 10.165, 7.521], [1.37, 9.34, 10.315], [9.906, 10.006, 12.136], [4.047, 4.688, 8.748], [1.264, 8.144, 6.434], [5.156, 1.198, 8.053], [0.493, 4.634, 6.333], [7.678, 7.63, 11.907], [4.506, 3.42, 11.197], [8.905, 3.942, 10.185], [9.471, 5.82, 8.081], [0.996, 1.225, 6.264], [10.416, 8.448, 5.53], [1.496, 5.23, 11.842], [2.024, 6.709, 6.187], [6.22, 2.295, 5.925], [6.49, 9.203, 6.473], [7.465, 2.416, 8.241], [5.609, 8.139, 7.328], [10.225, 6.733, 10.333], [2.268, 9.375, 6.147], [0.892, 2.986, 10.471], [5.518, 10.246, 5.738], [4.539, 5.0, 24.556], [0.878, 1.222, 15.605], [7.023, 10.249, 22.789], [8.498, 3.25, 24.176], [8.495, 7.26, 20.796], [6.345, 8.068, 20.81], [0.973, 6.216, 17.912], [1.773, 3.246, 22.79], [4.541, 8.498, 24.553], [7.02, 3.25, 22.793], [9.745, 3.258, 22.588], [4.541, 1.499, 24.553], [8.545, 7.512, 18.792], [5.908, 5.0, 23.083], [4.498, 10.251, 22.596], [3.817, 5.337, 16.797], [2.704, 4.52, 14.48], [1.773, 6.746, 22.792], [2.099, 1.494, 24.603], [9.793, 1.502, 24.542], [7.08, 4.33, 15.659], [0.66, 4.997, 23.075], [10.49, 4.361, 15.974], [7.353, 8.501, 24.604], [2.098, 4.994, 24.605], [8.148, 10.299, 19.692], [2.142, 3.228, 17.009], [6.617, 1.477, 18.278], [6.512, 2.563, 16.505], [0.663, 8.495, 23.073], [4.494, 6.752, 22.598], [8.166, 3.086, 19.7], [7.204, 0.833, 15.766], [8.84, 2.42, 16.863], [0.327, 2.286, 17.211], [0.236, 1.613, 20.927], [8.227, 0.435, 17.582], [0.663, 1.496, 23.072], [7.354, 1.498, 24.603], [3.145, 7.574, 20.075], [10.292, 0.606, 18.338], [9.954, 10.381, 20.294], [6.191, 3.113, 19.982], [2.099, 8.498, 24.604], [4.578, 2.494, 16.242], [7.022, 6.749, 22.794], [1.776, 10.247, 22.787], [1.828, 6.148, 19.696], [1.981, 7.036, 15.109], [6.726, 9.29, 17.696], [9.792, 5.002, 24.549], [9.877, 3.503, 20.524], [9.793, 8.498, 24.544], [8.499, 6.748, 24.177], [4.493, 3.255, 22.598], [9.746, 6.75, 22.588], [7.351, 4.999, 24.606], [3.244, 3.245, 24.182], [8.499, 10.248, 24.174], [5.91, 1.499, 23.082], [9.749, 10.25, 22.588], [3.245, 10.246, 24.179], [10.303, 8.434, 20.767], [1.858, 5.354, 16.13], [4.372, 2.287, 19.347], [4.913, 6.59, 20.125], [3.245, 6.745, 24.182], [5.911, 8.5, 23.081], [3.856, 3.568, 17.975], [8.842, 5.464, 20.277], [0.779, 5.023, 20.992], [5.782, 5.858, 16.504], [5.46, 4.508, 11.909], [5.894, 4.957, 20.891], [0.16, 3.659, 18.726], [3.58, 6.43, 13.471], [3.422, 5.033, 19.46], [7.651, 6.883, 16.506], [5.959, 4.054, 18.017], [8.528, 1.695, 12.92], [2.798, 2.225, 14.604], [5.642, 10.269, 19.733], [6.306, 9.374, 14.285], [5.623, 6.769, 18.327], [9.009, 5.134, 17.798], [9.291, 3.435, 14.185], [0.617, 9.147, 15.331], [8.99, 9.15, 16.735], [6.194, 1.446, 21.041], [5.282, 6.9, 14.904], [7.552, 5.436, 11.103]]}, "structure_after_r2SCAN": {"cell_angstrom": [10.5, 10.5, 30.0], "elements": "O Si O O Si Si O O O O O Si O Si O Si O O Si O O O O Si Si O Si O Si O Si O O O Si Si O O Si O O O Si O Si O Si Si Si O O O Si Si O O O Si O O O O O O O Si O O O O O O O O O Hf Hf O O O O O O O O Hf O O O O O O O Hf O O O O O O Hf Hf O O O O Hf O Hf Hf O O O Hf Hf O O O O Hf O O O Hf O Hf O O O Hf Hf Hf O Hf O Hf O Hf Hf Hf Hf O O Hf O O O Pr O O O O Pr Pr Ba O Pr Pr Ba O O O Pr", "tags": "1000001100100110001011011011110010101011100100010011000011100010000010102122111222221221122212122111122111111221111212211121222222222211112211111111111111111111111", "positions_angstrom": [[8.59, 9.145, 9.766], [5.124, 1.172, 6.415], [5.323, 3.706, 8.753], [8.865, 1.651, 6.118], [7.66, 2.62, 6.637], [10.136, 1.412, 7.088], [7.395, 10.233, 11.584], [3.543, 0.166, 10.845], [8.237, 4.099, 6.385], [4.528, 6.225, 8.759], [0.76, 7.71, 12.42], [8.641, 9.618, 8.245], [7.549, 8.554, 5.394], [3.658, 10.017, 12.378], [3.267, 2.891, 12.034], [0.167, 6.698, 8.779], [8.772, 8.165, 7.543], [3.753, 8.69, 9.22], [2.778, 9.915, 9.622], [9.89, 0.076, 7.967], [9.631, 5.465, 12.654], [4.382, 0.45, 13.457], [0.75, 8.021, 7.983], [8.34, 8.07, 17.29], [0.871, 9.266, 11.867], [2.434, 0.303, 8.279], [7.407, 8.758, 10.813], [4.298, 8.548, 12.402], [1.693, 3.533, 11.794], [3.471, 4.219, 10.154], [5.025, 7.752, 8.804], [9.002, 6.321, 5.575], [5.595, 2.212, 10.554], [10.246, 2.674, 8.117], [8.823, 0.664, 11.728], [6.013, 2.256, 8.95], [9.309, 1.35, 10.324], [3.163, 4.462, 7.356], [9.958, 2.77, 9.778], [1.008, 2.934, 13.098], [6.196, 8.1, 9.883], [3.552, 1.296, 6.035], [1.809, 5.321, 7.054], [2.028, 9.909, 12.831], [9.44, 5.14, 6.603], [1.423, 5.681, 8.607], [2.34, 0.419, 6.669], [0.309, 6.235, 11.85], [8.935, 7.883, 5.935], [7.305, 10.165, 7.521], [1.396, 9.351, 10.327], [9.977, 10.035, 12.14], [4.047, 4.688, 8.748], [1.264, 8.144, 6.434], [5.156, 1.198, 8.053], [0.493, 4.634, 6.333], [7.693, 7.615, 11.876], [4.561, 3.413, 11.154], [8.953, 3.948, 10.173], [9.471, 5.82, 8.081], [0.996, 1.225, 6.264], [10.416, 8.448, 5.53], [1.612, 5.228, 11.803], [2.024, 6.709, 6.187], [6.22, 2.295, 5.925], [6.49, 9.203, 6.473], [7.465, 2.416, 8.241], [5.609, 8.139, 7.328], [10.268, 6.705, 10.347], [2.268, 9.375, 6.147], [0.945, 2.985, 10.453], [5.518, 10.246, 5.738], [5.297, 4.95, 24.317], [1.319, 1.2, 15.452], [7.781, 10.199, 22.55], [9.256, 3.199, 23.937], [9.156, 7.219, 20.608], [6.968, 8.051, 20.613], [1.549, 6.27, 17.773], [2.532, 3.196, 22.551], [5.299, 8.448, 24.314], [7.778, 3.2, 22.554], [10.504, 3.208, 22.349], [5.3, 1.449, 24.314], [9.029, 7.391, 18.6], [6.666, 4.95, 22.844], [5.257, 10.201, 22.357], [4.287, 5.269, 16.6], [3.064, 4.497, 14.31], [2.532, 6.696, 22.553], [2.857, 1.444, 24.364], [10.551, 1.451, 24.303], [7.437, 4.205, 15.357], [1.418, 4.946, 22.836], [10.916, 4.367, 15.895], [8.111, 8.45, 24.365], [2.856, 4.944, 24.366], [8.756, 10.229, 19.508], [2.616, 3.197, 16.826], [7.134, 1.427, 18.12], [6.91, 2.455, 16.325], [1.421, 8.445, 22.834], [5.253, 6.701, 22.359], [8.737, 3.19, 19.399], [7.633, 0.728, 15.623], [9.29, 2.38, 16.637], [0.785, 2.289, 17.031], [0.867, 1.563, 20.668], [8.72, 0.363, 17.384], [1.422, 1.445, 22.833], [8.112, 1.448, 24.364], [3.778, 7.623, 19.893], [10.816, 0.552, 18.089], [10.579, 10.332, 20.059], [6.747, 3.076, 19.757], [2.857, 8.447, 24.365], [4.985, 2.362, 16.105], [7.78, 6.699, 22.555], [2.534, 10.196, 22.548], [2.4, 6.225, 19.542], [2.446, 7.01, 14.956], [7.212, 9.215, 17.568], [10.55, 4.951, 24.31], [10.475, 3.472, 20.315], [10.552, 8.447, 24.305], [9.257, 6.697, 23.938], [5.252, 3.204, 22.359], [10.504, 6.7, 22.349], [8.11, 4.949, 24.367], [4.002, 3.195, 23.943], [9.258, 10.197, 23.935], [6.669, 1.448, 22.843], [10.507, 10.2, 22.349], [4.004, 10.195, 23.94], [10.974, 8.363, 20.459], [2.295, 5.332, 15.982], [4.896, 2.29, 19.2], [5.506, 6.561, 19.936], [4.004, 6.695, 23.943], [6.67, 8.449, 22.842], [4.319, 3.545, 17.824], [9.518, 5.434, 20.136], [1.441, 4.947, 20.765], [6.238, 5.782, 16.282], [5.465, 4.548, 11.866], [6.554, 4.936, 20.647], [0.72, 3.647, 18.527], [3.962, 6.369, 13.296], [3.974, 5.069, 19.285], [8.106, 6.788, 16.321], [6.451, 4.004, 17.781], [8.581, 1.751, 12.853], [3.153, 2.224, 14.497], [6.262, 10.189, 19.634], [6.542, 9.347, 14.179], [6.133, 6.71, 18.108], [9.428, 5.048, 17.718], [9.559, 3.362, 14.215], [1.243, 9.118, 15.515], [9.449, 9.06, 16.576], [6.909, 1.436, 20.819], [5.708, 6.825, 14.684], [7.681, 5.355, 11.349]]}, "notes_on_the_results": {"known_limit": "Where our DFT code holds a lanthanide's 4f shell in the core, it uses pslibrary's PAW files with an added f projector. That projector was set by agreement with VASP, so a repeat in VASP isn't wholly independent. "}, "run_times": ["melt and quench of 2 cells with the learned potential PET-MAD, 64 runs (163 atoms): 4,009 to 5,451 s each on 4 vCPUs (AMD EPYC).", "r²SCAN relaxation in our DFT code, 128 runs (163 atoms): 138 to 1,197 s each on 16 vCPUs (AMD EPYC, Intel Xeon).", "HSE06 single point in our DFT code, 4 runs (163 atoms): 580 to 788 s each on 16 vCPUs (AMD EPYC)."]}